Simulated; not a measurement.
{"formula": "VCrB", "space_group": "Cmcm", "property": "magnetocrystalline anisotropy and orbital moments", "method": {"name": "r²SCAN with spin–orbit coupling, in the projected form, by second variation, summed by tetrahedra", "program": "dft", "known_error": "On 20 ferromagnetic metals in our tests, given their measured structures and orders, it had the measured easy direction for 16 and the anisotropy constant within a factor of two for 10, but another order can reverse its sign. r²SCAN has no unique form for spins that can tilt. On 60 random magnets with small cells, in the DFT code but with smearing, older PAW data and coarser k-meshes, the spin–orbit part in its multicollinear form, which we trust less, differed from the projected form's by a median of 21%, and had the other sign for 6. In the projected form, second variation came within 10% of self-consistent runs for 56 of the 58 of those that had both."}, "notes": ["In the calculated order, spins are opposed in all of the Cr–Cr pairs at 2.51 Å and in all of the Cr–V pairs at 2.63 Å. The real crystal's pattern can be another.", "The anisotropy is for 0 K, and includes the dipolar energy. We haven't tested the orbital moments against measurements.", "The remaining notes are on the crystal's structure and ground state.", "r²SCAN puts the magnetic metals Cr, Fe and Co too low in energy beside many of their compounds, so one that has been made can seem unstable, most of all where that element is among its competing phases.", "r²SCAN can give a metal moments that are too large, or that the real one lacks, and can choose the wrong order."], "structure": {"cell": {"a": 2.988, "b": 13.842, "c": 2.959}, "sites": [["V", "4c", 0, 0.0862, 0.25], ["Cr", "4c", 0, 0.2994, 0.25], ["B", "4c", 0, 0.4652, 0.25]], "relaxed_in": "r²SCAN", "starting_structure": "a calculated one from the Alexandria database"}, "values": {"anisotropy_constant_MJ_per_m3": 0.31, "anisotropy_energy_meV_per_magnetic_atom": 0.029, "easy_axis": "b", "direction_is_clear_of_the_k_point_error": true, "orbital_moments_μB": {"spins along b": {"V": -0.006, "Cr": -0.008}, "spins along c": {"V": -0.005, "Cr": -0.009}}}, "ground_state": {"method": "r²SCAN", "program": "dft", "energy_above_hull_meV_per_atom": 81, "magnetic_order": "antiferromagnetic"}, "notes_on_the_results": {"notes": ["Spin–orbit coupling is added to the collinear state by second variation. In r²SCAN the spin moments within atomic spheres are V ±0.65, Cr ±1.86 μB. The magnetic atoms are taken to be those of V and Cr.", "The easiest direction is b. Spins along c cost 0.0294 meV per magnetic atom more, and along a, the hardest, 0.0302. The barrier between the first two is K = 0.308 MJ/m³, to within about 0.051 from the k-points and how they are summed.", "In meV per magnetic atom, the energy along c less that along b is made of +0.0342 from spin–orbit coupling in second variation with smearing, +0.0015 from removing the smearing and −0.0063 from the dipolar fields between the atoms (without a sample's shape). Half the change in each element's spin–orbit energy is V +0.0302, Cr +0.0042, B +0.0002. That splits what two elements cause together equally between them, and would add up to the first part if second order were exact.", "Orbital moments are means over a site's atoms, projected on orthogonalised (Löwdin) atomic orbitals, in second variation, and positive where parallel to the atom's spin.", "The dipolar part is summed over the spin density of the run without spin–orbit coupling. It leaves out each atom's field on itself, taking an atom to be all the points that lie nearest to it.", "In its projected form, r²SCAN sees the spin density only along the direction that is being tested, so a tilt of the spins away from that direction has no exchange field.", "The finest k-mesh has 6,400 points. The directions' energies are summed on it by tetrahedra, which have no smearing but converge more slowly with the k-mesh. The density, the spin and orbital moments and the elements' shares have a Gaussian smearing of 0.1 eV. The PAW data and the cutoff, of 528 eV, are the defaults of the DFT code."]}, "run_times": {"this_property": ["r²SCAN single point (6 atoms, 800 k-points, spin-polarised): 28 s on 4 vCPUs (Intel Xeon).", "NumPy and SciPy, dipolar sum over the spin density: 3 s on 4 vCPUs (Intel Xeon).", "r²SCAN single point with force-theorem magnetic anisotropy, continued from the converged state (6 atoms, 800 k-points, 6,400-point k-mesh for the non-self-consistent bands, spin-polarised): 4.3 min on 4 vCPUs (Intel Xeon).", "Together these used 19 vCPU-minutes."]}}